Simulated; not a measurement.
{"formula": "MnNiAl2", "space_group": "P4/mmm", "property": "magnetic ground state among collinear orders", "method": {"name": "r²SCAN", "program": "dft", "known_error": "On metals of V to Ni other than oxides and halides in our tests, it told rightly whether a magnet has a net moment or is an antiferromagnet in 82 of 96, made strong magnets' net moments 14% too large on average, and gave moments to 13 of 22 that have no magnetic order. Its competing phases and elements may have used any of our builds. Put on one zero, their energies agreed within 0.13 meV per atom in nine of ten, but about one magnetic run in fifty ended in another state."}, "notes": ["The moments are spins alone, and a site's is that within a sphere whose radius is about 0.4 of its atom's shortest bond.", "Moments that are too large can reverse the polarisation's sign, as they do in iron.", "In our tests r²SCAN made most magnetic metals' net moments too large, a few by over half. A weak moment can be several times too large, and even a large one may not be real."], "caution": "Some of these results are doubtful; see the notes after them.", "structure": {"cell": {"a": 3.994, "c": 3.186}, "sites": [["Mn", "1a", 0, 0, 0], ["Ni", "1c", 0.5, 0.5, 0], ["Al", "2e", 0, 0.5, 0.5]], "relaxed_in": "r²SCAN", "starting_structure": "a calculated one from the Alexandria database"}, "values": {"magnetic_order": "ferromagnetic", "kind_of_order_is_decided_in_this_method": true, "net_moment_μB_per_formula_unit": 2.95, "magnetisation_T": 0.68, "site_moments_μB": {"Mn": 3.04, "Ni": 0.05, "Al": -0.06}, "spin_polarisation_at_fermi_level_percent": -12, "list_of_orders": [{"order": "parallel spins", "energy_meV_per_magnetic_atom": 0}, {"order": "spins opposed in all of the Mn–Mn pairs at 3.17 Å and none at 4.00 Å", "energy_meV_per_magnetic_atom": 25}, {"order": "spins opposed in half of the Mn–Mn pairs at 3.17 Å and none at 4.00 Å", "energy_meV_per_magnetic_atom": 65}, {"order": "spins opposed in none of the Mn–Mn pairs at 3.17 Å and all at 4.00 Å", "energy_meV_per_magnetic_atom": 113}]}, "measured": ["Measured on Ni0.5Mn0.5Al (alloy, Pm-3m): saturation moment per atom 0.385 μB (4 K, vibrating sample magnetometry)."], "ground_state": {"method": "r²SCAN", "program": "dft", "energy_above_hull_meV_per_atom": 57}, "notes_on_the_results": {"notes": ["By their coarse meshes of k-points, the list's energies can be several meV off.", "The polarisation is averaged over about 0.1 eV, and is negative since it favours the minority spin.", "Another structure of this formula, one from the Materials Project in space group P4/mmm too but with its atoms arranged differently, lies 48 meV per atom below the crystal.", "This is the lowest state found from 13 collinear starts. The list's distances and energies, per Mn, are from rougher runs with fewer k-points, on the structure relaxed from parallel spins. With the two compared states relaxed and with the full k-points, the best other state lies 15.2 meV per Mn higher. The list leaves out further states, from +125 up."]}}